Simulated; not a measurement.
{"formula": "Hf4ZnSnN2", "space_group": "P-6m2", "property": "relaxed structure and formation energy", "method": {"name": "r²SCAN", "program": "dft", "known_error": "On compounds other than oxides and halides in our tests, it missed measured formation enthalpies by 0.06 eV per atom and volumes by 1.6% on average. Its competing phases and elements may have used any of our builds. Put on one zero, their energies agreed within 0.13 meV per atom in nine of ten, but about one magnetic run in fifty ended in another state."}, "notes": ["A learned potential took the relaxation's first steps, and DFT finished it. No distortion of lower symmetry was looked for, except any that an order of spins or orbitals brings, so the crystal may be unstable against one.", "The values with spin–orbit coupling rest on a further run, with no atom moved. All the others leave it out.", "The hull is built from a list of measured and predicted phases of these elements, in the same method. Most of those were relaxed by a learned potential and then loosely by DFT, which in a few left the potential's cell as it was.", "In our tests the cohesive energies of 22 transition metals missed by 0.4 eV per atom on average, and a compound carries its elements' errors in proportion.", "The states at the Fermi level are averaged over about 0.1 eV.", "A label such as Hf1 counts that element's sites, in the structure's order.", "The formation energy is relative to hcp Hf, hcp Zn, grey Sn and N₂ molecules.", "Our list of phases has no other structure of this formula, so none was compared."], "values": {"formation_energy_eV_per_atom": -1.068, "energy_above_hull_meV_per_atom": 98, "cohesive_energy_eV_per_atom": 6.04, "band_gap_eV": 0.0, "states_at_fermi_level_per_eV_per_atom": 0.28, "unenhanced_sommerfeld_coefficient_mJ_per_K2_per_mol_of_atoms": 0.66, "density_g_per_cm3": 11.98, "volume_Å3_per_atom": 16.04, "magnetic_order": "none", "formation_energy_with_spin_orbit_eV_per_atom": -1.069, "band_gap_with_spin_orbit_eV": 0.0, "states_at_fermi_level_with_spin_orbit_per_eV_per_atom": 0.28, "dimensions_of_bonding": 3, "is_polar": false, "nearest_neighbours_Å": {"Hf–N": 2.23, "Hf–Zn": 2.88, "Hf–Sn": 3.03}, "neighbours": {"Hf1": "3 N at 2.27 Å, 3 Sn at 3.03 Å and 9 Hf (3 at 3.11 and 6 at 3.24 Å)", "Hf2": "3 N at 2.23 Å, 3 Zn at 2.88 Å and 9 Hf (3 at 3.11 and 6 at 3.24 Å)", "Zn": "6 Hf at 2.88 Å and 6 Zn at 3.24 Å [anticuboctahedron]", "Sn": "6 Hf at 3.03 Å and 6 Sn at 3.24 Å [anticuboctahedron]", "N": "6 Hf (3 at 2.23 and 3 at 2.27 Å) [NHf₆ octahedron]"}, "lowest_mixture_of_other_formulas": [{"formula": "HfN", "space_group": "P6_3/mmc", "share_of_atoms": 0.467, "formation_energy_eV_per_atom": -1.918, "structure_is_from": "OQMD"}, {"formula": "Hf5ZnSn3", "space_group": "P6_3/mcm", "share_of_atoms": 0.375, "formation_energy_eV_per_atom": -0.452, "structure_is_by_analogy": true}, {"formula": "Hf3Zn3N", "space_group": "Fd-3m", "share_of_atoms": 0.115, "formation_energy_eV_per_atom": -0.796, "structure_is_from": "the Materials Project"}, {"formula": "Hf6Zn23", "space_group": "Fm-3m", "share_of_atoms": 0.043, "formation_energy_eV_per_atom": -0.219, "structure_is_from": "Alexandria"}], "energy_above_that_mixture_meV_per_atom": 98}, "structure": {"cell": {"a": 3.241, "c": 14.109}, "sites": [["Hf", "2g", 0, 0, 0.3312], ["Hf", "2h", "1/3", "2/3", 0.1551], ["Zn", "1a", 0, 0, 0], ["Sn", "1d", "1/3", "2/3", 0.5], ["N", "2i", "2/3", "1/3", 0.2405]], "relaxed_in": "r²SCAN", "before_relaxation": {"source": "a calculated one from the Open Quantum Materials Database", "space_group": "P-6m2", "cell": {"a": 3.244, "c": 14.177}, "sites": [["Hf", "2g", 0, 0, 0.3307], ["Hf", "2h", "1/3", "2/3", 0.1557], ["Zn", "1a", 0, 0, 0], ["Sn", "1d", "1/3", "2/3", 0.5], ["N", "2i", "2/3", "1/3", 0.2408]]}}, "notes_on_the_results": {"notes": ["Through its 3 N, each Hf shares edges with 3 Hf, and corners with 9 Hf (Hf–N–Hf 91 to 178°). That count leaves out Zn and Sn.", "The HfN in the mixture lies 39 meV per atom below a measured form, which is in space group Fm-3m (COD 1539063).", "No lower state came from starting with parallel spins. The first, coarse run had moments, which died in the relaxation.", "Its electrons could fill whole bands, but these overlap the next by at least 1.28 eV."]}, "run_times": {"relaxation_and_ground_state": ["The learned potential PET-MAD, first guess at the structure, which DFT may not use (8 atoms): 12 s on 4 vCPUs (Intel Xeon).", "r²SCAN single point, 5 runs (8 atoms): from 9 s (363 k-points, light settings) to 23 s (900 k-points) on 4 vCPUs (AMD EPYC), summing to 71 s.", "r²SCAN relaxation, 3 runs (8 atoms): from 11 s to 16 s (both of those: 432 k-points, spin-polarised, 5 steps) on 16 vCPUs (AMD EPYC), summing to 38 s.", "r²SCAN single point with band energies (8 atoms, 432 k-points, bands at 150 k-points): 31 s on 4 vCPUs (AMD EPYC).", "r²SCAN single point with density of states (8 atoms, 162 k-points, 1,296-point k-mesh for the density of states): 20 s on 4 vCPUs (AMD EPYC).", "r²SCAN+SOC single point with density of states (8 atoms, 162 k-points, 1,296-point k-mesh for the density of states): 18 s on 16 vCPUs (AMD EPYC).", "Together these used 24 vCPU-minutes."]}}